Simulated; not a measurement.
{"material": "amorphous B₆₆Zr₁₆Al₁₃Si₅ oxynitride with 38% N", "nominal_atomic_percent": {"Al": 5.53, "B": 28.1, "N": 21.82, "O": 35.6, "Si": 2.13, "Zr": 6.81}, "how_its_cells_were_made": "The learned potential PET-MAD-S 1.6 cooled 6 melts of about 101 atoms (starting temperature 2900 to 3600 K) at 81 to 98 K/ps, with its pressure corrected to DFT's, to 45% of their starting temperature, and then to 300 K in a few ps. VASP, in r²SCAN+rVV10 without spin, then relaxed each glass's atoms and volume at 0 K. Springs kept the hot anions from pairing. So fast a quench leaves more disorder than a real glass has, and the composition may really crystallise or unmix.", "caution": "Some of these results are doubtful; see the notes after them.", "cells": 6, "density": {"method": "The volume that VASP's r²SCAN+rVV10 gave after the learned potential's quench.", "known_error": "It was 4% from the measured density (root mean square) in 45 oxide glasses and dense films.", "g_per_cm3": 2.9}, "thermal_conductivity": {"method": "Calculated by the harmonic theory of Allen and Feldman, in r²SCAN+rVV10 without spin, by our plane-wave PAW DFT code. That relaxed each cell's atoms again at its volume, to 0.003 eV/Å, and found its force constants by perturbation theory, at 500 eV and Γ. They were interpolated to 4×4×4 wavevectors, with the long-ranged forces of the Born charges. A mode's diffusivity sums its couplings to the others by the heat flux, and we gave that sum's delta function a Gaussian's standard deviation of 1.8 to 1.9 meV, which is four spacings of the lower half of the modes. The modes have Bose–Einstein statistics, and the structure is frozen at every temperature. Anharmonicity, the long free paths of sound waves, any electrons' heat and a film's interfaces are left out.", "known_error": "It usually reads low, and it failed its check on films. For about 55 bulk oxide glasses at room temperature, it gave a median 0.8 of the measured value, and 0.65 to 1.1 for eight in ten. About a quarter of those were measured as diffusivities, which we multiplied by our own heat capacities. For 19 oxide and nitride films the median was 0.8 too, but that range was 0.5 to 1.6, and it predicted the changes between one laboratory's films no better than assuming none. In–Zn and In–Ga–Zn oxides read 0.45 to 0.75, and no oxide of Hf or Zr could be checked. Other temperatures are nearly unchecked, and the cold values can be much lower still, as Si₃N₄'s was at 100 K.", "numerical_tests": "In tests on three to fourteen oxide cells each, other k-points, a higher cutoff or HSE06 moved the value at 300 K by under 2%. Twice the atoms moved Al₂O₃'s by 2%, and SiO₂'s by −1 ± 8%. VASP's force constants, with our own sum, agreed within 3% in two cells.", "cautions": ["Some of these results are doubtful; see the notes after them."], "at_300_k_w_per_m_k": 0.764, "its_standard_error_over_the_cells": 0.03, "by_cell_at_300_k_w_per_m_k": {"1": 0.773, "2": 0.78, "3": 0.7, "4": 0.724, "5": 0.73, "6": 0.879}, "thermal_diffusivity_at_300_k_mm2_per_s": 0.388, "by_temperature_w_per_m_k": {"100 K": 0.36, "150 K": 0.506, "200 K": 0.615, "250 K": 0.698, "300 K": 0.764, "400 K": 0.861, "500 K": 0.926, "600 K": 0.972}, "notes_on_the_results": {"cautions": ["In cell 2, some interpolated modes away from Γ are imaginary, and are left out."]}}, "minimum_thermal_conductivity": {"method": "Cahill and Pohl's formula, for comparison, with the speeds of sound from Voigt's averages of VASP's r²SCAN+rVV10 elastic constants. For those a learned potential proposed how the ions follow a strain.", "known_error": "For about 75 oxides and nitrides, the value at 300 K was a median 1.0 times the measured one, and 0.7 to 1.6 for eight in ten. Such cells' Young's moduli average about a fifth under the measured ones, so the speeds are probably a tenth low.", "longitudinal_and_transverse_speeds_km_per_s": [6.54, 3.47], "at_300_k_w_per_m_k": 1.2, "at_high_temperature_w_per_m_k": 1.5}, "thermodynamics": {"method": "Our harmonic sums over the same r²SCAN+rVV10 modes of our DFT code, at constant volume.", "known_error": "They weren't checked against measurements. They leave out anharmonicity, expansion, the glass transition and the configurational entropy.", "heat_capacity_j_per_g_k": {"100 K": 0.229, "150 K": 0.364, "200 K": 0.485, "250 K": 0.59, "300 K": 0.68, "400 K": 0.823, "500 K": 0.924, "600 K": 0.996}, "vibrational_entropy_at_300_k_j_per_k_and_mole_of_atoms": 12.4, "zero_point_energy_mev_per_atom": 117.0}, "vibrations": {"method": "Our sums over the same harmonic r²SCAN+rVV10 modes and Allen–Feldman diffusivities of our DFT code, with the cells pooled. A participation ratio is 1 where all atoms share a mode's energy equally.", "known_error": "They weren't checked against measurements. In four cells of various glasses, VASP's wavenumbers agreed within about 5 cm⁻¹ (root mean square). So small a cell describes the lowest band poorly, and overstates a localised mode's participation ratio.", "columns": ["per cent of the modes", "their mean diffusivity in mm²/s", "per cent of the conductivity at 300 K", "their mean participation ratio at Γ", "per cent of the infrared intensity at Γ, by the Born charges of every cell"], "by_wavenumber_per_cm": {"0 to 100": [4.4, 0.801, 16.4, 0.27, 0.2], "100 to 200": [11.1, 0.538, 26.9, 0.33, 1.0], "200 to 300": [11.5, 0.419, 20.2, 0.37, 2.9], "300 to 400": [9.2, 0.343, 11.9, 0.37, 3.2], "400 to 500": [8.4, 0.295, 8.0, 0.34, 4.3], "500 to 600": [8.0, 0.259, 5.6, 0.35, 3.8], "600 to 700": [9.9, 0.22, 4.8, 0.29, 5.9], "700 to 800": [7.5, 0.196, 2.6, 0.29, 6.4], "800 to 900": [4.6, 0.164, 1.1, 0.21, 4.6], "900 to 1000": [4.6, 0.155, 0.8, 0.18, 5.7], "1000 to 1100": [3.6, 0.118, 0.3, 0.15, 6.4], "1100 to 1200": [3.8, 0.138, 0.3, 0.13, 11.3], "1200 to 1300": [4.7, 0.185, 0.4, 0.16, 15.8], "1300 to 1400": [4.6, 0.286, 0.4, 0.16, 16.2], "1400 to 1500": [3.0, 0.28, 0.2, 0.13, 8.6], "1500 to 1600": [0.8, 0.129, 0.0, 0.07, 1.6], "1700 to 1800": [0.1, 0.018, 0.0, 0.02, 0.3], "1800 to 1900": [0.1, 0.108, 0.0, 0.02, 0.8], "1900 to 2000": [0.2, 0.032, 0.0, 0.02, 1.0]}}, "dielectric_response": {"method": "Perturbation theory in r²SCAN+rVV10 by our DFT code, on a shifted 2×2×2 mesh, with the ions' part from the harmonic modes at Γ. One soft mode can dominate that part in a cell, so these are medians over every cell.", "known_error": "These weren't themselves checked against measurements. In 356 oxide cells both constants were a median 2% above those of a method in VASP, whose static constant erred by about 25% against measured oxides. That one was 1.6 to 1.8 times too high for five of nine films with much La or Zr, and only 0.4 to 0.6 of the four highest measured constants, those of Nb₂O₅, SrTa₂O₆, LaLuO₃ and a bismuth borate.", "electronic_dielectric_constant": 3.31, "static_dielectric_constant": 7.68, "mean_born_charges_e": {"Al": 2.88, "B": 2.15, "N": -2.15, "O": -1.89, "Si": 3.38, "Zr": 4.6}}, "notes_on_the_results": {"caution": ["In these cells, as last relaxed in r²SCAN+rVV10 by our DFT code, boron has only two neighbours within 2 Å at 6 of 170 sites. The learned potential's fast quench often leaves such atoms, which a real glass needn't have. In r²SCAN+rVV10, cells with them typically have a harmonic mode at 1,800 to 2,100 cm⁻¹, which cells without them lack."]}, "run_times": ["r²SCAN+rVV10 relaxation, perturbation theory with a field and Allen–Feldman sums in our DFT code, 6 runs (101 atoms): 348 to 409 s each on 16 vCPUs (AMD EPYC)."]}